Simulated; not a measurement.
{"layers_of": "CH3C", "formula": "C2H3", "series": "Only the coverage changes.", "face": "tetragonal MoSi₂(110)", "about": "Part of a network of reactions for the thermal atomic layer deposition of MoSi2 on itself. The slab was cut from the crystal at rev-vdW-DF2's lattice (a = 3.215, c = 7.867 Å), and is 6.8 Å thick, with its lowest 50% of atoms held and Mo and Si outermost. In rev-vdW-DF2 its surface energy is 8% above that of the lowest face that was tried, (112), at chemical potentials midway between those of the film's equilibria with its two neighbouring solids. In rev-vdW-DF2's tests of this slab with Cl, CO and an adatom, a finer k-mesh than the energies' moved an energy of adsorption by up to 0.005 eV (0.2%), a wider cell (where the site was the same) by 0.007 eV (0.3%), and more held layers by 0.04 eV (2.1%), where the percentages are of those energies' mean size. The film is taken to be this form of the crystal, though it may grow in another, or be amorphous.", "method": "Plane-wave PAW DFT in our DFT code. rev-vdW-DF2 made the structures and vibrations, from starts that learned potentials proposed, and r²SCAN+rVV10, optB88-vdW and RPBE are single points on those structures. optB88-vdW is close kin to rev-vdW-DF2, so their agreement shows little. RPBE has no dispersion, so it binds large fragments too weakly, to the slab and to each other. A star marks what is adsorbed. Energies are electronic, with no zero-point energy unless they say so. PET-MAD ran with D3 dispersion. The slab is Mo28Si56, with its lowest 42 atoms held, in a cell of 1.25 nm² by 25 Å, with a dipole correction. Its k-mesh is 2×2 shifted for structures and 3×3 for energies, which are extrapolated from a Gaussian smearing of 0.2 eV. Each energy had a search for lower electronic states. rev-vdW-DF2's also tested for a magnet, and the other methods have spin only where it found one. Each layer is the lowest that was found with every copy whole and touching the slab, and with no atom of the slab over about 1.8 Å from its site. It has to repeat with the cell, so an order that doesn't fit is missed. Copies may not come within bonding distance, of about 1.25 single bonds, except by metal, Si or B atoms, or as bare P. Nothing here tests a layer against breaking up, or against a compound of the film.", "known_errors": ["Against 9 binding energies of H, O and small molecules on Ru, Rh and Ir, derived from measurements, the mean absolute error was 0.33 eV (29% of the mean size) in rev-vdW-DF2, 0.49 (43%) in r²SCAN+rVV10, 0.33 (29%) in optB88-vdW and 0.29 (25%) in RPBE. In rev-vdW-DF2, all of them were too strong. RPBE's error is mostly that of NH₃ and two alkanes, which it binds too weakly or not at all. In rev-vdW-DF2, 7 differences between them of over 0.2 eV (0.61 on average) were 25% off, and 100% had the right sign. So rev-vdW-DF2 missed our pass mark (0.2 eV and 25%, with differences under 50% off and 85% right in sign). Trends between faces are barely tested. No measured case had a halogen, a precursor or a large ligand, or was on Mo or a compound.", "Against the 7 densest layers seen in vacuum on Ru and Rh, the mean absolute error was 0.10 of a layer (17% of the mean size) in rev-vdW-DF2, 0.14 (23%) in r²SCAN+rVV10, 0.10 (17%) in optB88-vdW and 0.08 (14%) in RPBE. Ours end where one more molecule binds by under 30 kT, partly at assumed temperatures, and Cl's and Br's were 56% and 31% too dense in rev-vdW-DF2, though slow sticking may limit the measured ones. Against 2 measured falls of binding with coverage on Ru, the mean absolute error was 0.18 eV (41% of the mean size) in rev-vdW-DF2, 0.15 (34%) in r²SCAN+rVV10, 0.18 (40%) in optB88-vdW and 0.07 (16%) in RPBE. So rev-vdW-DF2 met our pass mark (20% in the layers, and 0.2 eV and 50% in the falls). No measured case was of a large ligand, or on Mo or a compound.", "For 42 random fragments and faces, a search twice as long from another seed differed by 0.010 eV a copy on average over 216 counts (4% of their mean change with coverage), and 0.24 at worst, where no atom of the slab had moved by over 0.8 Å. Where one had, it was 0.037 eV a copy on average over 69 counts (11% of their mean change with coverage), and 0.23 at worst.", "In 54 random cases with no spin in the narrower cells, VASP's r²SCAN+rVV10 gave the changes in a copy's mean energy with coverage within 0.011 eV of this program's on average (2.4% of their mean size), and 0.05 eV at worst."], "search": "At each count the learned potential PET-MAD began 64 to 96 relaxations, of ordered and random arrangements and of changes to the lowest. Another learned potential also ranked the lowest, with short anneals. DFT relaxed up to 4 of each count, and a lower one may exist.", "reaction": "2 CH4(g) → CH3C* + 2.5 H2(g)", "how_to_read": "A further copy's energy is the mean for those added since the row before. Structures have z from the clean slab's highest atom, and leave out H. Distances between copies leave out H. Only the last listed copy vibrates, with everything else still, and it needn't be a typical one.", "clean_face_in_rev-vdW-DF2": {"sides_Å": [[12.02, 0.0], [-6.0, 10.42]], "repeats_of_its_smallest_cell": 7, "work_function_eV": 4.45, "highest_atoms_Å": "Si -1.30 7.20 -2.26; Si -4.73 10.17 -2.26; Si 2.13 4.22 -2.26; Si 2.99 8.68 -2.26; Si 5.56 1.24 -2.26; Si 6.42 5.71 -2.26; Si 9.86 2.73 -2.26; Si 0.45 9.17 -2.26; Si 3.02 1.73 -2.26; Si 3.88 6.20 -2.26; Si 10.75 0.25 -2.26; Si 7.31 3.22 -2.26; Si -3.84 7.69 -2.26; Si -0.41 4.71 -2.26; Mo -2.14 9.67 -2.31; Mo 0.43 2.23 -2.31; Mo 1.29 6.70 -2.31; Mo 8.16 0.74 -2.31; Mo 4.72 3.72 -2.31; Mo 5.58 8.19 -2.31; Mo -3.00 5.21 -2.31; Si -0.90 9.43 0.00; Si 1.68 1.99 0.00; Si 2.54 6.45 0.00; Si 9.40 0.50 0.00; Si 5.97 3.48 0.00; Si 6.83 7.94 0.00; Si -1.76 4.97 0.00; Si 0.04 6.94 0.00; Si -3.39 9.92 0.00; Si 3.48 3.96 0.00; Si 4.34 8.43 0.00; Si 6.91 0.99 0.00; Si 7.77 5.45 0.00; Si -0.82 2.48 0.00; Mo -2.57 7.44 -0.11; Mo 0.00 0.00 -0.11; Mo 0.86 4.46 -0.11; Mo 1.72 8.93 -0.11; Mo 4.29 1.49 -0.11; Mo 5.15 5.95 -0.11; Mo 8.59 2.98 -0.11"}, "layers": [{"copies": 1, "per_nm²": 0.8, "each_further_copy_eV": {"rev-vdW-DF2": 0.94, "r²SCAN+rVV10": 1.08, "optB88-vdW": 0.93, "RPBE": 1.59, "range": "0.66 eV, 58% of their mean size (0.15 eV without RPBE)", "signs": "agree"}, "in_rev-vdW-DF2": {"copies_by_their_bonds": {"C to 2 Mo and 2 Si": 1}, "bonds_to_the_slab_Å": {"C–Mo": "2.57 to 2.60", "C–Si": "1.86"}, "mean_bader_charge_e": -1.62, "work_function_eV": 4.33, "largest_move_of_a_slab_atom_Å": 0.14, "the_last_copy's_wavenumbers_cm-1": "28 94 159 304 409 603 988 1020 1106 1349 1418 1424 2904 2960 2970", "structure_Å": "C 8.16 0.76 1.19; C 8.16 0.77 2.71"}}, {"copies": 4, "per_nm²": 3.2, "each_further_copy_eV": {"rev-vdW-DF2": 1.2, "r²SCAN+rVV10": 1.35, "optB88-vdW": 1.19, "RPBE": 1.95, "range": "0.76 eV, 53% of their mean size (0.16 eV without RPBE)", "signs": "agree"}, "mean_of_all_copies_eV": {"rev-vdW-DF2": 1.14, "r²SCAN+rVV10": 1.28, "optB88-vdW": 1.13, "RPBE": 1.86}, "in_rev-vdW-DF2": {"copies_by_their_bonds": {"C to 2 Mo and 2 Si": 4}, "bonds_to_the_slab_Å": {"C–Mo": "2.46 to 2.68", "C–Si": "1.83 to 1.86"}, "to_the_nearest_other_copy_Å": "4.64 to 4.68", "mean_bader_charge_e": -1.65, "work_function_eV": 4.05, "largest_move_of_a_slab_atom_Å": 0.28, "the_last_copy's_wavenumbers_cm-1": "56 103 152 306 408 583 983 1019 1107 1344 1420 1420 2900 2958 2959", "structure_Å": "C 2.14 0.68 0.96; C 2.18 0.69 2.48; C 3.02 5.27 0.96; C 2.98 5.26 2.48; C 8.14 0.68 1.19; C 8.11 0.57 2.70; C -2.98 5.27 1.19; C -2.96 5.38 2.70"}}, {"copies": 7, "per_nm²": 5.6, "each_further_copy_eV": {"rev-vdW-DF2": 1.76, "r²SCAN+rVV10": 1.98, "optB88-vdW": 1.73, "RPBE": 2.51, "range": "0.78 eV, 39% of their mean size (0.25 eV without RPBE)", "signs": "agree"}, "mean_of_all_copies_eV": {"rev-vdW-DF2": 1.41, "r²SCAN+rVV10": 1.58, "optB88-vdW": 1.39, "RPBE": 2.14}, "in_rev-vdW-DF2": {"copies_by_their_bonds": {"C to 2 Mo and 2 Si": 6, "C to 1 Mo and 2 Si": 1}, "bonds_to_the_slab_Å": {"C–Mo": "2.55 to 2.65", "C–Si": "1.84 to 1.86"}, "to_the_nearest_other_copy_Å": "3.85 to 3.93", "mean_bader_charge_e": -1.62, "work_function_eV": 4.06, "largest_move_of_a_slab_atom_Å": 0.21, "the_last_copy_is_bonded": "C to 2 Mo and 2 Si", "the_last_copy's_wavenumbers_cm-1": "95 111 158 300 408 574 981 1019 1118 1342 1421 1424 2898 2952 2960", "structure_Å": "C 4.74 3.70 1.26; C 4.76 3.72 2.77; C 0.45 2.25 1.28; C 0.48 2.34 2.78; C 1.29 6.74 1.28; C 1.26 6.71 2.79; C 6.02 0.01 1.07; C 5.97 0.07 2.59; C 3.86 9.67 1.08; C 3.86 9.67 2.60; C -4.33 8.94 1.06; C -4.28 8.94 2.58; C -3.02 5.25 1.26; C -3.04 5.26 2.77"}}, {"copies": 8, "per_nm²": 6.4, "each_further_copy_eV": {"rev-vdW-DF2": 2.55, "r²SCAN+rVV10": 2.77, "optB88-vdW": 2.48, "RPBE": 3.42, "range": "0.94 eV, 34% of their mean size (0.29 eV without RPBE)", "signs": "agree"}, "mean_of_all_copies_eV": {"rev-vdW-DF2": 1.55, "r²SCAN+rVV10": 1.73, "optB88-vdW": 1.52, "RPBE": 2.3}, "in_rev-vdW-DF2": {"copies_by_their_bonds": {"C to 2 Mo and 2 Si": 6, "C to 1 Mo and 2 Si": 1, "C to 1 Mo": 1}, "bonds_to_the_slab_Å": {"C–Mo": "1.84 to 2.67", "C–Si": "1.83 to 1.86"}, "to_the_nearest_other_copy_Å": "2.95 to 3.98", "mean_bader_charge_e": -1.47, "work_function_eV": 3.73, "largest_move_of_a_slab_atom_Å": 0.23, "the_last_copy_is_bonded": "C to 1 Mo", "the_last_copy's_wavenumbers_cm-1": "99 156 174 325 340 484 927 945 1242 1322 1381 1386 2914 2969 3005", "structure_Å": "C 4.72 3.75 1.29; C 4.71 3.80 2.80; C 0.48 2.28 1.30; C 0.51 2.39 2.81; C 1.29 6.75 1.29; C 1.29 6.73 2.79; C 6.02 -0.01 1.08; C 5.89 0.00 2.60; C 3.89 9.64 1.09; C 3.99 9.52 2.60; C -4.33 8.95 1.06; C -4.29 8.92 2.58; C -3.02 5.22 1.24; C -3.00 5.33 2.75; C 8.59 2.36 1.85; C 8.62 2.05 3.28"}}, {"copies": 9, "per_nm²": 7.2, "each_further_copy_eV": {"rev-vdW-DF2": 3.27, "r²SCAN+rVV10": 3.55, "optB88-vdW": 3.24, "RPBE": 4.25, "range": "1.01 eV, 28% of their mean size (0.31 eV without RPBE)", "signs": "agree"}, "mean_of_all_copies_eV": {"rev-vdW-DF2": 1.74, "r²SCAN+rVV10": 1.93, "optB88-vdW": 1.71, "RPBE": 2.51}, "in_rev-vdW-DF2": {"copies_by_their_bonds": {"C to 2 Mo and 2 Si": 5, "C to 1 Mo and 2 Si": 3, "C to 1 Mo": 1}, "bonds_to_the_slab_Å": {"C–Mo": "1.83 to 2.64", "C–Si": "1.83 to 2.01"}, "to_the_nearest_other_copy_Å": "2.85 to 3.83", "mean_bader_charge_e": -1.45, "work_function_eV": 3.58, "largest_move_of_a_slab_atom_Å": 0.26, "the_last_copy_is_bonded": "C to 1 Mo", "the_last_copy's_wavenumbers_cm-1": "103 179 195 327 360 484 927 945 1235 1322 1386 1390 2912 2968 2988", "structure_Å": "C 4.71 3.71 1.24; C 4.61 3.51 2.73; C 0.47 2.28 1.29; C 0.47 2.37 2.79; C 1.26 6.74 1.31; C 1.25 6.71 2.81; C 5.91 -0.08 1.09; C 5.78 -0.25 2.60; C 4.14 9.67 1.11; C 4.21 9.62 2.62; C -4.30 8.97 1.08; C -4.13 9.06 2.59; C -2.98 5.25 1.30; C -2.94 5.23 2.81; C 8.33 1.73 1.36; C 8.32 1.79 2.86; C 5.32 6.40 1.93; C 5.46 6.56 3.38"}}, {"copies": 11, "per_nm²": 8.8, "mean_of_all_copies_eV": {"rev-vdW-DF2": 2.08, "r²SCAN+rVV10": 2.29, "optB88-vdW": 2.04, "RPBE": 2.95}, "in_rev-vdW-DF2": {"copies_by_their_bonds": {"C to 1 Mo and 2 Si": 6, "C to 2 Mo and 2 Si": 4, "C to 1 Mo": 1}, "bonds_to_the_slab_Å": {"C–Mo": "1.84 to 2.65", "C–Si": "1.81 to 2.02"}, "to_the_nearest_other_copy_Å": "2.93 to 3.36", "mean_bader_charge_e": -1.46, "work_function_eV": 3.51, "largest_move_of_a_slab_atom_Å": 1.15, "the_last_copy_is_bonded": "C to 2 Mo and 2 Si", "the_last_copy's_wavenumbers_cm-1": "184 257 282 307 400 642 979 1026 1089 1335 1434 1442 2954 3028 3077", "structure_Å": "C 10.37 1.65 1.06; C 10.39 1.97 2.54; C -0.34 8.15 1.00; C -0.17 7.84 2.48; C 4.70 3.47 1.28; C 4.77 3.15 2.76; C -3.30 8.54 1.64; C -2.92 8.83 3.08; C 6.46 6.20 1.62; C 6.37 5.78 3.07; C 7.85 0.06 1.32; C 7.72 0.28 2.80; C 5.84 9.14 1.47; C 5.57 9.29 2.95; C 0.94 4.57 1.91; C 1.04 4.59 3.38; C 2.00 0.99 1.06; C 1.93 1.41 2.51; C -2.87 4.94 1.33; C -2.63 5.02 2.81; C 3.32 7.48 1.04; C 3.23 7.26 2.54"}}, {"copies": 12, "per_nm²": 9.6, "mean_of_all_copies_eV": {"rev-vdW-DF2": 2.22, "r²SCAN+rVV10": 2.43, "optB88-vdW": 2.19, "RPBE": 3.13}, "in_rev-vdW-DF2": {"copies_by_their_bonds": {"C to 2 Mo and 2 Si": 6, "C to 1 Mo and 2 Si": 5, "C to 1 Mo": 1}, "bonds_to_the_slab_Å": {"C–Mo": "1.84 to 2.68", "C–Si": "1.80 to 2.04"}, "to_the_nearest_other_copy_Å": "2.78 to 3.42", "mean_bader_charge_e": -1.46, "work_function_eV": 3.52, "largest_move_of_a_slab_atom_Å": 1.06, "the_last_copy_is_bonded": "C to 2 Mo and 2 Si", "the_last_copy's_wavenumbers_cm-1": "211 267 280 304 416 588 977 1003 1117 1330 1434 1437 2975 3025 3048", "structure_Å": "C -0.35 7.96 1.03; C -0.35 7.64 2.51; C 2.00 10.16 1.51; C 2.31 9.99 2.98; C 6.45 6.49 1.42; C 6.48 6.44 2.92; C 0.88 4.33 1.88; C 0.90 4.24 3.35; C 7.32 2.62 1.60; C 7.34 2.80 3.10; C 5.06 0.39 1.61; C 4.74 0.09 3.06; C -2.82 5.29 1.32; C -2.57 5.37 2.80; C 2.12 0.79 0.98; C 2.02 1.03 2.47; C 10.38 1.59 1.02; C 10.49 1.97 2.48; C 3.33 7.28 1.06; C 3.12 6.99 2.53; C 5.69 9.17 1.40; C 5.79 9.30 2.89; C 4.62 3.87 1.29; C 4.37 3.79 2.77"}}, {"copies": 13, "per_nm²": 10.4, "mean_of_all_copies_eV": {"rev-vdW-DF2": 2.35, "r²SCAN+rVV10": 2.55, "optB88-vdW": 2.3, "RPBE": 3.29}, "in_rev-vdW-DF2": {"copies_by_their_bonds": {"C to 1 Mo and 2 Si": 7, "C to 2 Mo and 2 Si": 5, "C to 1 Mo": 1}, "bonds_to_the_slab_Å": {"C–Mo": "1.84 to 2.58", "C–Si": "1.79 to 1.99"}, "to_the_nearest_other_copy_Å": "2.84 to 3.42", "mean_bader_charge_e": -1.47, "work_function_eV": 3.51, "largest_move_of_a_slab_atom_Å": 1.24, "the_last_copy_is_bonded": "C to 1 Mo", "the_last_copy's_wavenumbers_cm-1": "182 214 244 380 397 470 948 952 1200 1321 1400 1403 2924 2976 2988", "structure_Å": "C 10.40 1.59 1.01; C 10.52 1.88 2.48; C -0.27 7.98 0.99; C -0.15 7.71 2.46; C 3.31 7.32 1.04; C 3.18 6.94 2.50; C 7.30 2.57 1.52; C 7.37 2.74 3.01; C 4.51 3.74 1.31; C 4.12 3.66 2.76; C -3.36 8.40 2.11; C -3.16 8.27 3.62; C 4.61 0.24 1.48; C 5.00 0.40 2.93; C 6.39 6.25 1.63; C 6.32 5.97 3.12; C 5.77 9.12 1.52; C 5.53 9.20 3.01; C 8.03 -0.22 1.38; C 8.22 -0.38 2.85; C 1.68 0.74 1.06; C 1.70 1.17 2.53; C -2.85 5.13 1.27; C -2.48 5.14 2.73; C 0.86 4.41 1.88; C 0.83 4.44 3.36"}}, {"copies": 14, "per_nm²": 11.2, "mean_of_all_copies_eV": {"rev-vdW-DF2": 2.7, "r²SCAN+rVV10": 2.94, "optB88-vdW": 2.67, "RPBE": 3.69}, "in_rev-vdW-DF2": {"copies_by_their_bonds": {"C to 1 Mo and 2 Si": 7, "C to 2 Mo and 2 Si": 5, "C to 1 Mo and 1 Si": 1, "C to 1 Mo": 1}, "bonds_to_the_slab_Å": {"C–Mo": "1.83 to 2.60", "C–Si": "1.79 to 2.05"}, "to_the_nearest_other_copy_Å": "2.60 to 3.11", "mean_bader_charge_e": -1.4, "work_function_eV": 3.3, "largest_move_of_a_slab_atom_Å": 1.32, "the_last_copy_is_bonded": "C to 1 Mo and 2 Si", "the_last_copy's_wavenumbers_cm-1": "263 309 350 396 428 471 921 974 1111 1334 1404 1442 2932 2997 3089", "structure_Å": "C 3.47 7.73 1.00; C 3.40 7.78 2.50; C 8.09 3.23 2.07; C 8.02 3.24 3.57; C 10.45 1.53 1.01; C 10.64 1.93 2.45; C -0.34 7.98 0.98; C 0.00 7.76 2.43; C 4.85 2.96 1.17; C 5.22 2.95 2.60; C 5.99 9.16 1.47; C 5.81 9.55 2.92; C 2.15 0.89 1.01; C 2.13 1.37 2.44; C 6.32 6.00 2.19; C 6.10 6.00 3.71; C 2.93 5.09 1.07; C 3.09 4.99 2.56; C -3.55 8.29 1.70; C -3.44 8.36 3.21; C 0.50 4.32 2.06; C 0.44 4.25 3.55; C -2.71 5.74 1.38; C -2.26 5.58 2.81; C 5.23 0.40 1.37; C 4.92 0.07 2.79; C 8.01 -0.18 1.41; C 8.11 0.03 2.88"}}], "denser_layers": "The search stopped once further copies bound over 3.5 eV more weakly than a lone one on PET-MAD. Beyond 13 in the cell further copies bind over 3.5 eV more weakly than a lone one in rev-vdW-DF2, so those rows are forced packings. A real layer may saturate well before that, or take up more by rebuilding the face further.", "lower_structures": ["In rev-vdW-DF2, with 14 in the cell, a start in which two copies came within bonding distance ended 2.57 eV a cell lower, so that layer is at best metastable."], "whether_the_methods_agree_on_further_copies": {"margin_eV": 0.05, "on_each_member's_sign": {"agree": 5, "disagree": 0}, "on_each_pair's_order": {"agree": 10, "disagree": 0}}, "doubts": ["Some of these results are doubtful; see the notes after them."], "notes_on_the_results": {"doubts": ["With 11, 12, 13, 14 in the cell, atoms of the slab move by up to 1.3 Å, which the listed structures don't show. So those energies include a lifting of atoms or a rebuilding of the face, which wasn't searched for itself. They can lie several eV a cell above the lowest, so no further copy's energy is listed between such a row and the next."]}, "run_times": ["a search for a fragment's layers with the learned potential PET-MAD (154 atoms): 6,656 s on 16 vCPUs (Intel Xeon).", "anneals by molecular dynamics, and relaxations with a learned potential, and not DFT, 9 runs (89 to 154 atoms): 110 to 137 s each on one shared H100.", "relaxations with a learned potential, and not DFT, 9 runs (89 to 154 atoms): 1 to 3 s each on one shared H100.", "rev-vdW-DF2 relaxation of a slab in our DFT code, 36 runs (84 to 154 atoms): 23 to 933 s each on 16 vCPUs (AMD EPYC, Intel Xeon).", "rev-vdW-DF2 single point on a slab in our DFT code, with a search for lower electronic states, 11 runs (84 to 154 atoms): 23 to 1,065 s each on 16 vCPUs (AMD EPYC, Intel Xeon).", "r²SCAN+rVV10 single point on a slab in our DFT code, with a search for lower electronic states, 10 runs (84 to 154 atoms): 89 to 456 s each on 16 vCPUs (AMD EPYC, Intel Xeon).", "optB88-vdW single point on a slab in our DFT code, with a search for lower electronic states, 10 runs (84 to 154 atoms): 34 to 208 s each on 16 vCPUs (AMD EPYC, Intel Xeon).", "RPBE single point on a slab in our DFT code, with a search for lower electronic states, 10 runs (84 to 154 atoms): 36 to 88 s each on 16 vCPUs (AMD EPYC, Intel Xeon).", "rev-vdW-DF2 force constants of an adsorbate by finite differences in our DFT code, 9 runs (89 to 154 atoms): 351 to 2,002 s each on 16 vCPUs (AMD EPYC, Intel Xeon)."]}